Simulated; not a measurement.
{"formula": "HfZr5Zn6", "space_group": "Cmmm", "property": "optical response and colour of a metal", "method": {"name": "r²SCAN", "program": "dft", "known_error": "In our tests on 21 metals, its reflectance near 633 nm missed the measured one by 4 percentage points in the median, but by 19 to 28 in copper, TiN and AuAl₂, and in an earlier test by 38 in VN."}, "notes": ["The spectrum is that of independent particles, without local fields or spin–orbit coupling. The free electrons' damping isn't calculated, but taken as 0.1 eV. The transitions between bands are smeared by 0.1 eV, and their lifetimes, which would smooth peaks and dips, are left out.", "A reflectance is a flat surface's at normal incidence, and the colour is that of its mirror reflection in daylight. They and ε are means over polarisations. The film is free-standing and has that mean ε, and the sunlight is AM1.5G. The sphere is far smaller than the wavelength, and a value for a range is a mean over photon energy. The dip is the lowest clear local minimum from 390 to 750 nm, and its place is only rough.", "The lowest plasmon is taken as the first energy at which ε₁ rises through zero with an ε₂ under 2, or under 5 if that zero is sharp. The strongest peak of energy loss can lie far higher. Over 8 eV ε₁ often grazes zero, so the plasmon can be many eV wide, and another zero could have counted. Its energy hasn't been tested against measurement."], "structure": {"cell": {"a": 4.688, "b": 14.06, "c": 6.636}, "sites": [["Hf", "2a", 0, 0, 0], ["Zr", "2d", 0, 0, 0.5], ["Zr", "4i", 0, 0.3339, 0], ["Zr", "4j", 0, 0.332, 0.5], ["Zn", "4l", 0, 0.5, 0.2485], ["Zn", "8n", 0, 0.1653, 0.247]], "relaxed_in": "r²SCAN", "starting_structure": "a calculated one from the Alexandria database"}, "values": {"unscreened_plasma_energy_of_free_electrons_eV": 2.03, "polarisation_of_plasmon_and_onset": "none, as they are those of the mean ε", "lowest_plasmon_eV": 15.33, "interband_onset_eV": null, "reflectance_percent": {"450 nm": 53, "550 nm": 58, "633 nm": 56, "650 nm": 55}, "permittivity_at_633_nm": {"ε1": 8.5, "ε2": 29}, "dip_in_reflectance": {"wavelength_nm": 420, "reflectance_percent": 50}, "interband_ε2": {"0.5 eV": 54, "0.75 eV": 41, "1 eV": 29, "1.25 eV": 24, "1.5 eV": 23, "2 eV": 29, "3 eV": 16, "5 eV": 6.3}, "colour_CIELAB": {"L*": 80, "a*": -2, "b*": 4, "C*": 4}, "sunlight_absorbed_by_an_opaque_piece_percent": 45, "daylight_through_a_10_nm_film_percent": 17, "width_of_hyperbolic_range_eV": 0.0, "absorption_of_a_small_sphere_in_water_um2_per_um3": {"400 to 700 nm": 13, "700 to 1350 nm": 4.5}, "mean_interband_ε2_from_800_to_2500_nm": 33}, "ground_state": {"method": "r²SCAN", "program": "dft", "energy_above_hull_meV_per_atom": 6, "magnetic_order": "none"}, "notes_on_the_results": {"notes": ["The free electrons' plasma energy is 2.03 eV (2.1 along a, 2.0 along b and 2.0 along c). The mean ε₁ first rises through zero at 0.24 eV, but with an ε₂ of 98 that is too damped to count as a plasmon. The lowest zero that is sharp, or has little loss, is the plasmon at 15.33 eV.", "Up to 8 eV, the mean ε₂ of the transitions between bands has a local peak of 29 at 2.0 eV. It is already over 1 at 0.3 eV, the lowest energy that is looked at, so no onset is given. A clear window, in which it stays under 1 just above the plasmon, is looked for only where the plasmon lies under 5 eV.", "The absorption of a small sphere of it in water has no strong, clear peak between 0.5 and 5 eV, but rises to 78 μm² per μm³ by 5 eV. The sphere's plasmon needs ε₁ near −3.5 and a small ε₂."]}, "run_times": {"this_property": ["r²SCAN single point with independent-particle optics (12 atoms, 270 k-points, 135-point k-mesh for the optics, 175 bands, k·p interpolation between the k-points): 2.7 min on 4 vCPUs (AMD EPYC)."]}}